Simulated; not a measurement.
{"guest": "Al", "face": "ScSi(010)", "about": "Al in place of Sc, from the face inwards. That bears on whether it gathers at the face of a growing film of ScSi, or is buried in it. The face was cut from the crystal with a = 3.98, b = 9.87, c = 3.66 Å, with Sc outermost.", "method": "Plane-wave PAW DFT in VASP 6.6.1, with its usual datasets at 450 eV. rev-vdW-DF2 made the structures, from the proposals of the learned potential PET-MAD. RPBE, BEEF-vdW and r²SCAN+rVV10 are single points on those, with all lengths scaled to each one's own lattice. The face is an ideal one, in a small cell with no other defect, and energies are electronic unless they say otherwise. The slab is Sc24Si24, 12.5 Å thick with its lowest 16 atoms held, in a cell of 0.58 nm² by 26.1 Å. Its k-mesh is 3×3 for structures and 4×4 shifted for energies, which are extrapolated from a Gaussian smearing of 0.2 eV, and have a dipole correction. The slab's runs have no spin, and each state was tested for a magnet from one start in rev-vdW-DF2. Against rev-vdW-DF2's, lengths are +1.2% in RPBE, +0.1% in BEEF-vdW, +0.2% in r²SCAN+rVV10. The guest is counted from solid Al, and the atom that it replaces from solid Sc, which needn't be in equilibrium with this compound.", "search": "One Sc atom was replaced in each of 3 of its planes. At each site, PET-MAD relaxed 32 starts up to 1.5 Å off the site, and DFT the lowest one or two that stayed within 2.4 Å of it and left the other atoms on theirs. Any structure in which whole planes of the film had slid was set aside, even if lower, since these values are for the unfaulted film. The guest may be lower between the atoms, on top of the face, or where a neighbour has filled the site, none of which is sought here, and nor is any barrier.", "known_errors": ["Our check against measurements, mostly quoted ones, had only lone atoms in pure metals, with no halogen and only two on a lattice site. It added the interstitials' zero-point energies. For the deepest H's energy against the enthalpy of solution in the bulk, in 14 cases (H), rev-vdW-DF2 was off by a mean 0.11 eV (24% of their mean size), and by 21% in the changes between them, which met our mark. The first figure is 42% in RPBE, 52% in BEEF-vdW and 23% in r²SCAN+rVV10. For the face's state against the deepest, beside the enthalpy of segregation, in 15 cases (C, S, Si and H), rev-vdW-DF2 was off by a mean 0.29 eV (23% of their mean size), and by 56% in the changes between them, which missed our mark. The first figure is 25% in RPBE, 25% in BEEF-vdW and 30% in r²SCAN+rVV10. Those on a lattice site were off by 0.70 eV (50%) and 0.75 eV (79%), against measurements that we had marked beforehand as weak.", "In random samples, the differences between a case's states and tops moved by a mean 0.01 eV (1% of their mean size) and at most 0.10 eV, in 174 cases, with two more k-points each way in rev-vdW-DF2. Lone atoms' formation energies then moved by a mean 0.01 eV (1% of their mean size) and at most 0.14 eV, in 171 cases. The Bader charges' grid wasn't tested.", "Our DFT code, a second code with its own datasets, differed on the energies between states and tops by a mean 0.02 eV (1% of their mean size) and at most 0.14 eV, in 122 cases, and in r²SCAN+rVV10 by a mean 0.02 eV (1% of their mean size) and at most 0.15 eV, in 122 cases. It didn't repeat the formation energies.", "On lattice sites, a larger slab moved those differences in rev-vdW-DF2 by a mean 0.11 eV (13% of their mean size) and at most 0.53 eV, in 18 cases, and the formation energies by a mean 0.09 eV (5% of their mean size) and at most 0.59 eV, in 20 cases.", "Between the atoms, a larger slab moved those differences in rev-vdW-DF2 by a mean 0.08 eV (4% of their mean size) and at most 0.37 eV, in 9 cases, and the formation energies by a mean 0.05 eV (4% of their mean size) and at most 0.20 eV, in 9 cases.", "With three times the starts, on the same potential, 1 of 119 states and 1 of 15 tops were new or over 0.05 eV lower."], "sites": [{"site_under_the_outermost_atoms_Å": 0.0, "the_guest_lies": "in the site", "formation_energy_eV": {"rev-vdW-DF2": 1.91, "RPBE": 1.86, "BEEF-vdW": 1.95, "r²SCAN+rVV10": 2.13, "range": "0.27 eV, 14% of their mean size", "signs": "agree"}, "energy_over_that_at_4.8_Å_eV": {"rev-vdW-DF2": -0.51, "RPBE": -0.51, "BEEF-vdW": -0.46, "r²SCAN+rVV10": -0.55, "range": "0.09 eV, 18% of their mean size", "signs": "agree"}, "in_rev-vdW-DF2": {"move_off_the_site_Å": 0.22, "height_over_the_clean_face's_outermost_atoms_Å": -0.22, "nearest_neighbours_Å": {"Si": [2.71, 2.71, 2.71, 2.71, 2.75, 2.75], "Sc": [3.01, 3.01]}, "bader_charge_e": 1.0, "largest_move_of_a_film_atom_Å": 0.05, "it_and_its_neighbours_Å": "Al 0.00 0.00 -0.22; Si -2.00 -1.82 -0.40; Si 2.00 -1.82 -0.40; Si 2.00 1.82 -0.40; Si -2.00 1.82 -0.40; Si 2.01 0.00 -2.09; Si -2.01 0.00 -2.09; Sc 0.00 -1.81 -2.62; Sc 0.00 1.81 -2.62"}}, {"site_under_the_outermost_atoms_Å": 2.6, "the_guest_lies": "in the site", "formation_energy_eV": {"rev-vdW-DF2": 2.45, "RPBE": 2.39, "BEEF-vdW": 2.46, "r²SCAN+rVV10": 2.74, "range": "0.35 eV, 14% of their mean size", "signs": "agree"}, "energy_over_that_at_4.8_Å_eV": {"rev-vdW-DF2": 0.04, "RPBE": 0.02, "BEEF-vdW": 0.04, "r²SCAN+rVV10": 0.05, "range": "0.03 eV, of values near zero", "signs": "too near zero to tell"}, "in_rev-vdW-DF2": {"move_off_the_site_Å": 0.2, "height_over_the_clean_face's_outermost_atoms_Å": -2.82, "nearest_neighbours_Å": {"Si": [2.62, 2.78, 2.79, 2.79, 2.79, 3.17, 3.18]}, "bader_charge_e": 1.1, "largest_move_of_a_film_atom_Å": 0.11, "it_and_its_neighbours_Å": "Al 0.00 0.00 -2.82; Si 0.01 0.00 -5.44; Si -1.98 -1.81 -2.08; Si -1.99 1.81 -2.08; Si 1.99 -1.81 -2.08; Si 1.99 1.81 -2.08; Si -2.01 0.00 -0.36; Si 2.01 0.00 -0.36"}}, {"site_under_the_outermost_atoms_Å": 4.8, "the_guest_lies": "in the site", "formation_energy_eV": {"rev-vdW-DF2": 2.42, "RPBE": 2.38, "BEEF-vdW": 2.41, "r²SCAN+rVV10": 2.69, "range": "0.31 eV, 13% of their mean size", "signs": "agree"}, "in_rev-vdW-DF2": {"move_off_the_site_Å": 0.09, "height_over_the_clean_face's_outermost_atoms_Å": -4.73, "nearest_neighbours_Å": {"Si": [2.65, 2.77, 2.77, 2.77, 2.77, 3.05, 3.05]}, "bader_charge_e": 1.15, "largest_move_of_a_film_atom_Å": 0.06, "it_and_its_neighbours_Å": "Al 0.00 0.00 -4.73; Si 0.00 0.00 -2.09; Si 1.98 1.81 -5.41; Si -1.98 1.81 -5.41; Si 1.98 -1.82 -5.41; Si -1.98 -1.82 -5.41; Si -2.00 0.00 -7.04; Si 2.00 0.00 -7.04"}}], "doubts": ["Some of these results are doubtful; see the notes after them."], "notes_on_the_results": {"doubts": ["The state at 4.8 Å may be a magnet, as its test with spin gave no usable energy."]}, "run_times": ["rev-vdW-DF2 single points on a crystal at several volumes in VASP, 3 runs (1 to 4 atoms): 364 to 665 s each on 16 vCPUs (AMD EPYC).", "RPBE single points on a crystal at several volumes in VASP, 3 runs (1 to 4 atoms): 19 to 237 s each on 16 vCPUs (AMD EPYC).", "BEEF-vdW single points on a crystal at several volumes in VASP, 3 runs (1 to 4 atoms): 347 to 801 s each on 16 vCPUs (AMD EPYC, Intel Xeon).", "r²SCAN+rVV10 single points on a crystal at several volumes in VASP, 3 runs (1 to 4 atoms): 100 to 716 s each on 16 vCPUs (AMD EPYC, Intel Xeon).", "a search with the learned potential PET-MAD, 4 runs (48 atoms): 36 to 41 s each on 16 vCPUs (AMD EPYC).", "rev-vdW-DF2 relaxation of a slab in VASP, with the learned potential PET-MAD choosing the steps, 5 runs (48 atoms): 479 to 975 s each on 16 vCPUs (AMD EPYC, Intel Xeon).", "rev-vdW-DF2 single point on a slab in VASP, with Bader's charges by critic2, 4 runs (48 atoms): 303 to 577 s each on 16 vCPUs (AMD EPYC, Intel Xeon).", "RPBE, BEEF-vdW and r²SCAN+rVV10 single points on a slab in VASP, 4 runs (48 atoms): 854 to 1,525 s each on 16 vCPUs (AMD EPYC).", "rev-vdW-DF2 test for spin in VASP, 4 runs (48 atoms): 1,075 to 1,577 s each on 16 vCPUs (Intel Xeon)."]}